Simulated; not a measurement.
{"formula": "Mg5Pd2Sn4", "space_group": "Pbam", "property": "plasma frequency and Fermi velocity", "method": {"name": "r²SCAN", "program": "The DFT code and BoltzTraP2 26.3.1", "known_error": "In our tests on 28 metals, its plasma frequencies missed the measured ones by 13% in the median and were mostly too high, most of all in the magnets Fe and FeSn, at 1.7 and 2.6 times the measured."}, "notes": ["BoltzTraP2 interpolated the bands from 10472 irreducible k-points. The sums over the Fermi surface are at 300 K, without spin–orbit coupling. The plasma frequency is Drude's, unscreened. All electrons are taken to have one mean free path λ, which isn't calculated. Correlations that make electrons heavier are left out.", "The remaining notes are on the crystal's structure and ground state.", "r²SCAN puts grey tin, the reference for Sn, about 0.1 eV per atom too far below white tin, the metal (against the real difference in Mehl et al., arXiv:2010.07168). So a metal's formation energy can be about 0.1 eV too high for each Sn atom, as our fit to measured intermetallics also finds, with a wide scatter. That changes its energy above the hull only where elemental Sn is a competing phase."], "structure": {"cell": {"a": 7.78, "b": 17.149, "c": 3.393}, "sites": [["Mg", "2a", 0, 0, 0], ["Mg", "4g", 0.122, 0.4169, 0], ["Mg", "4g", 0.2253, 0.2208, 0], ["Pd", "4h", 0.0088, 0.3043, 0.5], ["Sn", "4h", 0.093, 0.8491, 0.5], ["Sn", "4h", 0.2039, 0.5659, 0.5]], "relaxed_in": "r²SCAN", "starting_structure": "a calculated one from the Alexandria database"}, "values": {"plasma_frequency_eV": 5.43, "rms_fermi_velocity_1e5_m_per_s": 8.71, "resistivity_times_mean_free_path_1e-16_ohm_m2": 15.8, "lowest_plasma_frequency_eV": 3.76, "highest_plasma_frequency_eV": 7.42, "resistivity_times_mean_free_path_along_best_axis_1e-16_ohm_m2": 9.39, "resistivity_times_mean_free_path_along_worst_axis_1e-16_ohm_m2": 26.8}, "ground_state": {"method": "r²SCAN", "program": "dft", "energy_above_hull_meV_per_atom": 62, "magnetic_order": "none"}, "notes_on_the_results": {"notes": ["The plasma frequency is 7.42 eV along c, 4.38 along a and 3.76 along b, with a root mean square of 5.43. On their own k-mesh, these sums have 0.31 states per eV and atom at the Fermi level.", "The resistivity times λ is 9.39 × 10⁻¹⁶ Ω m² along c, 21.5 along a and 26.8 along b, with a harmonic mean of 15.8."]}, "run_times": {"this_property": ["r²SCAN single point with band energies, 29 runs (22 atoms, 108 k-points): from 28 s (bands at 96 k-points) to 3.4 min (bands at 872 k-points) on 16 vCPUs (Intel Xeon), summing to 54 min.", "BoltzTraP2, band interpolation and Boltzmann transport, 5 runs (22 atoms, 12 bands): from 8 s (45 irreducible k-points) to 26 s (1,503 irreducible k-points) on 4 vCPUs (AMD EPYC), summing to 66 s.", "BoltzTraP2, band interpolation and Boltzmann transport, 2 runs (22 atoms, 12 bands): 67 s (3,960 irreducible k-points) and 6.4 min (10,472 irreducible k-points) on 32 vCPUs.", "Together these used 19 vCPU-hours."]}}